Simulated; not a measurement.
{"formula": "BaRhBi2", "space_group": "Cmcm", "property": "plasma frequency and Fermi velocity", "method": {"name": "r²SCAN+rVV10", "program": "The DFT code and BoltzTraP2 26.3.1", "known_error": "In our tests on 28 metals, its plasma frequencies missed the measured ones by 13% in the median and were mostly too high, most of all in the magnets Fe and FeSn, at 1.7 and 2.6 times the measured."}, "notes": ["BoltzTraP2 interpolated the bands from 417 irreducible k-points. The sums over the Fermi surface are at 300 K, without spin–orbit coupling. The plasma frequency is Drude's, unscreened. All electrons are taken to have one mean free path λ, which isn't calculated. Correlations that make electrons heavier are left out."], "values": {"plasma_frequency_eV": 3.06, "rms_fermi_velocity_1e5_m_per_s": 4.79, "resistivity_times_mean_free_path_1e-16_ohm_m2": 27.8, "lowest_plasma_frequency_eV": 2.05, "highest_plasma_frequency_eV": 3.81, "resistivity_times_mean_free_path_along_best_axis_1e-16_ohm_m2": 19.5, "resistivity_times_mean_free_path_along_worst_axis_1e-16_ohm_m2": 49.5}, "structure": {"cell": {"a": 4.967, "b": 19.114, "c": 4.981}, "sites": [["Ba", "4c", 0, 0.1079, 0.25], ["Rh", "4c", 0, 0.3117, 0.25], ["Bi", "4c", 0, 0.4503, 0.25], ["Bi", "4c", 0, 0.7496, 0.25]], "relaxed_in": "r²SCAN+rVV10", "starting_structure": "a calculated one from the Alexandria database"}, "ground_state": {"method": "r²SCAN+rVV10", "program": "dft", "energy_above_hull_meV_per_atom": 0, "magnetic_order": "none"}, "notes_on_the_results": {"notes": ["The plasma frequency is 3.81 eV along a, 3.06 along c and 2.05 along b, with a root mean square of 3.06. On their own k-mesh, these sums have 0.46 states per eV and atom at the Fermi level.", "The resistivity times λ is 19.5 × 10⁻¹⁶ Ω m² along a, 27.3 along c and 49.5 along b, with a harmonic mean of 27.8."]}, "run_times": {"this_property": ["r²SCAN+rVV10 single point with band energies, 5 runs (8 atoms, 216 k-points): from 13 s (bands at 190 k-points) to 25 s (bands at 320 k-points) on 16 vCPUs (AMD EPYC), summing to 93 s.", "BoltzTraP2, band interpolation and Boltzmann transport, 3 runs (8 atoms, 6 bands): from 3 s (65 irreducible k-points) to 4 s (417 irreducible k-points) on 4 vCPUs (AMD EPYC), summing to 11 s.", "Together these used 26 vCPU-minutes."]}}